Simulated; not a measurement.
{"material": "amorphous Co₄₅B₂₂Fe₁₈Sc₁₅", "nominal_atomic_percent": {"B": 22.0, "Co": 45.0, "Fe": 18.0, "Sc": 15.0}, "how_its_cells_were_made": "The learned potential PET-OMat-S 1.0 cooled 4 melts of about 100 atoms (starting temperature 2600 to 3200 K) at 71 to 88 K/ps, with its pressure corrected to DFT's, to 45% of their starting temperature, and then to 300 K in a few ps. VASP, in r²SCAN at one k-point, with collinear spin from a ferromagnetic start, then relaxed each glass's atoms and volume at 0 K. So fast a quench leaves more disorder than a real glass has, and the composition may really crystallise or unmix.", "cell": "Number 4 of 4. One cell's values scatter about the glass's.", "atoms_in_the_cell": {"B": 22, "Co": 45, "Fe": 18, "Sc": 15}, "structure": {"method": "A learned potential's quench, relaxed in r²SCAN by VASP.", "cubic_cell_side_angstrom": 10.425, "positions_angstrom": {"B": [[2.6, 1.68, 7.55], [7.9, 0.46, 10.27], [4.02, 4.92, 1.17], [0.16, 9.77, 3.07], [7.27, 7.28, 6.03], [9.33, 2.49, 1.96], [3.54, 3.29, 0.6], [3.18, 8.69, 1.74], [6.1, 3.31, 6.49], [5.06, 8.75, 7.88], [9.94, 1.98, 5.45], [1.96, 6.03, 2.9], [10.33, 1.93, 0.5], [0.87, 4.72, 9.75], [7.47, 7.64, 2.81], [4.29, 3.0, 3.79], [3.62, 6.27, 0.06], [1.08, 1.7, 9.36], [4.47, 1.82, 0.79], [4.96, 0.83, 9.75], [1.53, 8.85, 5.84], [10.28, 6.21, 4.97]], "Co": [[9.3, 8.38, 2.27], [1.53, 3.08, 0.35], [1.81, 10.37, 8.49], [5.15, 3.36, 1.89], [1.07, 6.95, 6.53], [4.97, 1.21, 2.96], [8.37, 2.39, 0.12], [9.04, 6.6, 6.56], [6.34, 1.35, 0.66], [6.28, 9.71, 9.47], [8.6, 9.1, 10.22], [1.75, 3.43, 8.22], [4.4, 1.8, 5.5], [3.22, 1.82, 9.56], [7.37, 1.97, 2.67], [9.86, 4.29, 0.93], [5.39, 5.03, 7.7], [1.74, 6.34, 8.79], [10.39, 6.09, 2.9], [0.49, 0.13, 5.08], [1.43, 7.94, 2.27], [2.53, 0.11, 6.27], [9.07, 1.13, 3.87], [6.24, 3.26, 4.28], [7.98, 5.11, 10.02], [1.56, 5.27, 4.73], [4.08, 3.07, 7.46], [2.48, 7.91, 10.39], [3.31, 4.53, 3.06], [7.28, 7.52, 0.74], [8.1, 2.79, 6.0], [8.87, 0.44, 6.41], [3.62, 6.78, 1.99], [4.25, 6.88, 8.71], [6.27, 7.98, 4.5], [4.46, 4.44, 5.37], [5.24, 7.1, 6.55], [9.77, 0.64, 9.37], [4.8, 8.75, 3.02], [0.54, 8.05, 4.38], [3.79, 9.55, 9.32], [7.39, 3.91, 1.54], [3.4, 4.55, 9.49], [6.86, 5.26, 5.67], [8.27, 5.95, 1.91]], "Fe": [[4.67, 9.47, 5.7], [4.23, 10.28, 1.09], [9.27, 0.36, 1.51], [0.65, 1.49, 2.78], [5.7, 5.71, 0.13], [8.39, 6.59, 4.26], [9.89, 3.23, 9.05], [2.88, 8.28, 7.41], [0.42, 1.52, 7.25], [7.77, 4.39, 7.74], [2.88, 2.16, 2.24], [2.95, 5.32, 6.99], [1.06, 3.95, 2.68], [4.56, 0.57, 7.65], [6.88, 9.23, 6.91], [1.86, 5.48, 0.94], [9.82, 5.71, 8.55], [5.01, 8.01, 0.43]], "Sc": [[2.68, 10.16, 3.67], [6.6, 0.8, 5.07], [3.34, 7.12, 4.69], [8.89, 4.0, 3.85], [6.83, 9.78, 1.99], [10.09, 8.87, 7.77], [7.13, 7.16, 8.55], [2.09, 2.7, 5.12], [5.73, 3.29, 9.61], [10.21, 7.06, 0.3], [8.68, 9.06, 4.7], [7.41, 1.4, 8.1], [10.36, 4.27, 6.51], [1.41, 10.25, 0.7], [5.8, 5.74, 3.05]]}}, "density": {"method": "The volume that VASP's r²SCAN gave after the learned potential's quench.", "known_error": "Against 31 measured amorphous metals it was 3% high on average, and its root-mean-square error in a change was 9%.", "g_per_cm3": 6.7}}